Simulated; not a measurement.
{"formula": "NiPS3", "space_group": "C2/m", "property": "electric field gradients and quadrupole couplings", "method": {"name": "r²SCAN+rVV10", "program": "our DFT code", "known_error": "In our tests on 74 crystals, none a known magnet or with a U, 83 quadrupole couplings lay typically 10% from the measured ones, but small ones can be far off, and in four salts with nearly degenerate d orbitals Fe's Mössbauer splittings were mostly 1.6 to 3 times too large."}, "notes": ["The gradients are for atoms at rest. Vzz is the tensor's principal value of largest size. A coupling is the size of eQVzz/h, for the isotope's tabulated quadrupole moment Q (Stone, IAEA, INDC(NDS)-0833, 2021). A site's number counts its element's sites in the structure's order.", "The gradient at Ni is less sure than the known error says. In our repeats of gradients over 0.3 × 10²¹ V/m² that passed our other checks, our DFT code's and VASP's sizes differed by over a quarter at 17 of 48 sites of Ni and 12 of 44 of Ir, against 4% of all others.", "The gradients are those of the magnetic state, whose order, uneven filling of the orbitals or slight distortion can give a site a gradient or an asymmetry that the structure's symmetry forbids. Where it makes a site's atoms differ, the largest is given. An NQR line leaves out the hyperfine field of that order, which would split it.", "The remaining notes are on the crystal's structure and ground state.", "Without a U, the gap in r²SCAN+rVV10 of a compound with moments on an open d shell can be several times too narrow.", "r²SCAN+rVV10 can choose the wrong magnetic order, or give one to a crystal that really has none."], "caution": "Some of these results are doubtful; see the notes after them.", "structure": {"cell": {"a": 5.806, "b": 10.053, "c": 6.628, "beta": 106.89}, "sites": [["Ni", "4g", 0, 0.1666, 0], ["P", "4i", 0.4423, 0, 0.8295], ["S", "4i", 0.2385, 0, 0.241], ["S", "8j", 0.2516, 0.3288, 0.2403]], "relaxed_in": "r²SCAN+rVV10", "starting_structure": "a calculated one from the Materials Project"}, "values": {"sites": {"Ni": {"Vzz_1e21_V_per_m2": 0.43, "asymmetry": 1.0, "isotope": "61Ni", "quadrupole_coupling_size_MHz": 1.7, "highest_NQR_line_MHz": 0.98}, "P": {"Vzz_1e21_V_per_m2": -1.33, "asymmetry": 0.12}, "S1": {"Vzz_1e21_V_per_m2": 17.4, "asymmetry": 0.05, "Vzz_axis": "along a (towards a neighbouring P)", "isotope": "33S", "quadrupole_coupling_size_MHz": 29.2, "highest_NQR_line_MHz": 14.6}, "S2": {"Vzz_1e21_V_per_m2": 17.4, "asymmetry": 0.1, "Vzz_axis": "towards a neighbouring P", "isotope": "33S", "quadrupole_coupling_size_MHz": 29.3, "highest_NQR_line_MHz": 14.7}}}, "ground_state": {"method": "r²SCAN+rVV10", "program": "our DFT code", "energy_above_hull_meV_per_atom": 0, "magnetic_order": "antiferromagnetic"}, "notes_on_the_results": {"notes": ["By Löwdin's projections, S1's p orbital along the axis of Vzz holds 1.18 electrons, and the two across it 1.70 each on average; S2's p orbital along the axis of Vzz holds 1.17 electrons, and the two across it 1.69 each on average. These counts move charge from anions to cations, so they compare only between sites with like neighbours, and to about 0.03 electron. In our tests such counts followed large changes of a gradient, but not always those of about 10%.", "Where the asymmetry is near 1, Vzz's sign and axis say little."]}, "run_times": {"this_property": ["Our DFT code, r²SCAN+rVV10 single point with electric field gradients (20 atoms, 96 k-points, spin-polarised): 29 s on 16 vCPUs (AMD EPYC).", "Our DFT code, r²SCAN+rVV10 single point (20 atoms, 96 k-points, spin-polarised): 36 s on 16 vCPUs (AMD EPYC).", "Together these used 17 vCPU-minutes."]}}